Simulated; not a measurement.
{"material": "amorphous Hf₅₅Si₂₆Al₁₉ oxide", "nominal_atomic_percent": {"Al": 6.54, "Hf": 18.93, "O": 65.58, "Si": 8.95}, "how_its_cells_were_made": "The learned potential PET-MAD-S 1.6 cooled 6 melts of about 101 atoms (starting temperature 3900 to 4400 K) at 86 to 98 K/ps, with its pressure corrected to DFT's, to 45% of their starting temperature, and then to 300 K in a few ps. VASP, in r²SCAN+rVV10 without spin, then relaxed each glass's atoms and volume at 0 K. Springs kept the hot anions from pairing. So fast a quench leaves more disorder than a real glass has, and the composition may really crystallise or unmix.", "cell": "Number 3 of 6. One cell's values scatter about the glass's.", "atoms_in_the_cell": {"Al": 8, "Hf": 19, "O": 68, "Si": 9}, "structure": {"method": "A learned potential's quench, last relaxed in r²SCAN+rVV10 by our DFT code.", "cubic_cell_side_angstrom": 10.924, "positions_angstrom": {"Al": [[1.15, 3.1, 6.51], [4.74, 3.73, 3.89], [4.78, 8.35, 10.32], [10.13, 6.71, 9.83], [4.62, 8.71, 5.71], [9.5, 8.17, 7.25], [7.15, 5.62, 3.2], [0.4, 9.77, 8.79]], "Hf": [[3.82, 5.7, 6.39], [8.1, 10.8, 6.01], [6.01, 5.54, 0.03], [10.27, 5.58, 4.62], [7.83, 9.22, 0.34], [0.05, 3.79, 1.17], [8.12, 8.86, 3.39], [2.87, 5.58, 2.51], [9.14, 1.74, 10.08], [0.69, 10.68, 5.72], [7.39, 2.64, 2.24], [4.67, 2.56, 0.54], [2.96, 5.73, 9.87], [7.41, 6.65, 5.99], [3.51, 10.75, 7.75], [0.34, 9.64, 2.39], [3.11, 10.76, 0.06], [5.09, 8.09, 2.32], [4.84, 0.43, 4.22]], "O": [[9.74, 1.15, 5.71], [6.62, 7.23, 3.54], [10.16, 5.06, 2.59], [1.5, 1.42, 6.16], [1.08, 2.9, 2.68], [0.27, 2.33, 10.59], [3.13, 7.63, 3.03], [3.66, 10.38, 5.75], [0.79, 7.87, 1.49], [1.68, 10.57, 1.49], [9.64, 6.98, 5.98], [6.43, 0.61, 5.36], [8.59, 3.13, 8.81], [8.56, 10.82, 3.9], [4.69, 5.95, 1.86], [1.58, 9.92, 7.46], [5.06, 9.29, 4.04], [5.77, 1.51, 2.47], [3.65, 3.43, 2.51], [3.06, 7.46, 0.16], [7.79, 5.58, 1.59], [3.04, 7.71, 5.66], [3.79, 9.56, 9.36], [1.3, 6.34, 4.1], [3.03, 1.03, 3.47], [1.33, 9.38, 10.25], [6.39, 9.07, 9.68], [6.82, 9.44, 2.04], [9.39, 9.68, 1.75], [0.08, 4.11, 5.58], [5.11, 4.26, 6.87], [5.33, 9.35, 7.27], [2.8, 3.72, 6.37], [4.63, 2.44, 5.05], [9.35, 7.32, 2.86], [7.62, 10.53, 7.9], [0.11, 0.4, 3.69], [4.78, 0.96, 10.49], [7.71, 8.86, 5.36], [9.05, 2.71, 0.9], [9.05, 7.5, 0.23], [7.72, 7.94, 7.7], [4.27, 1.66, 7.55], [9.67, 5.67, 8.54], [8.17, 0.15, 10.63], [10.21, 8.38, 8.84], [6.44, 3.51, 0.7], [10.11, 5.43, 0.27], [7.37, 5.3, 9.66], [3.83, 5.17, 4.35], [8.22, 5.43, 4.54], [2.28, 0.88, 9.28], [2.69, 5.87, 7.97], [1.0, 6.78, 9.96], [9.0, 2.45, 3.46], [1.87, 4.89, 0.89], [6.15, 7.56, 0.59], [1.15, 9.04, 4.29], [4.78, 6.64, 9.63], [6.37, 4.05, 3.37], [5.41, 7.03, 6.08], [4.36, 9.43, 0.95], [10.02, 9.7, 6.55], [10.66, 0.56, 8.97], [2.78, 1.79, 0.93], [0.89, 3.0, 8.23], [7.64, 5.09, 7.1], [4.26, 4.24, 10.42]], "Si": [[2.12, 7.73, 4.33], [2.48, 2.15, 2.49], [9.33, 6.27, 1.51], [6.72, 9.22, 8.12], [0.93, 1.75, 9.19], [1.51, 7.94, 0.06], [9.63, 1.13, 4.07], [4.23, 2.92, 6.58], [8.35, 4.74, 8.5]]}}, "density": {"method": "The volume that VASP's r²SCAN+rVV10 gave after the learned potential's quench.", "known_error": "It was 4% from the measured density (root mean square) in 45 oxide glasses and dense films.", "g_per_cm3": 6.3}, "thermal_conductivity": {"method": "Calculated by the harmonic theory of Allen and Feldman, in r²SCAN+rVV10 without spin, by our plane-wave PAW DFT code. That relaxed the cell's atoms again at its volume, to 0.003 eV/Å, and found its force constants by perturbation theory, at 500 eV and Γ. They were interpolated to 4×4×4 wavevectors, with the long-ranged forces of the Born charges. A mode's diffusivity sums its couplings to the others by the heat flux, and we gave that sum's delta function a Gaussian's standard deviation of 1.2 meV, which is four spacings of the lower half of the modes. The modes have Bose–Einstein statistics, and the structure is frozen at every temperature. Anharmonicity, the long free paths of sound waves, any electrons' heat and a film's interfaces are left out.", "known_error": "It usually reads low, and it failed its check on films. For about 55 bulk oxide glasses at room temperature, it gave a median 0.8 of the measured value, and 0.65 to 1.1 for eight in ten. About a quarter of those were measured as diffusivities, which we multiplied by our own heat capacities. For 19 oxide and nitride films the median was 0.8 too, but that range was 0.5 to 1.6, and it predicted the changes between one laboratory's films no better than assuming none. In–Zn and In–Ga–Zn oxides read 0.45 to 0.75, and no oxide of Hf or Zr could be checked. Other temperatures are nearly unchecked, and the cold values can be much lower still, as Si₃N₄'s was at 100 K.", "at_300_k_w_per_m_k": 0.682, "along_x_y_and_z_at_300_k_w_per_m_k": [0.717, 0.66, 0.667], "by_temperature_w_per_m_k": {"100 K": 0.333, "150 K": 0.461, "200 K": 0.557, "250 K": 0.628, "300 K": 0.682, "400 K": 0.752, "500 K": 0.793, "600 K": 0.819}}, "dielectric_response": {"method": "Perturbation theory in r²SCAN+rVV10 by our DFT code, on a shifted 2×2×2 mesh, with the ions' part from the harmonic modes at Γ. One soft mode can dominate that part in a cell.", "known_error": "These weren't themselves checked against measurements. In 356 oxide cells both constants were a median 2% above those of a method in VASP, whose static constant erred by about 25% against measured oxides. That one was 1.6 to 1.8 times too high for five of nine films with much La or Zr, and only 0.4 to 0.6 of the four highest measured constants, those of Nb₂O₅, SrTa₂O₆, LaLuO₃ and a bismuth borate.", "electronic_dielectric_constant": 3.41, "static_dielectric_constant": 11.7, "mean_born_charges_e": {"Al": 2.94, "Hf": 4.67, "O": -2.1, "Si": 3.39}}, "run_times": ["r²SCAN+rVV10 relaxation, perturbation theory with a field and Allen–Feldman sums in our DFT code (104 atoms): 734 s on 16 vCPUs (AMD EPYC)."]}